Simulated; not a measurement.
{"formula": "La4Ni3Sb8", "space_group": "P-4m2", "property": "optical response and colour of a metal", "method": {"name": "r²SCAN+rVV10", "program": "dft", "known_error": "In our tests on 21 metals, its reflectance near 633 nm missed the measured one by 4 percentage points in the median, but by 19 to 28 in copper, TiN and AuAl₂, and in an earlier test by 38 in VN."}, "notes": ["The spectrum is that of independent particles, without local fields or spin–orbit coupling. The free electrons' damping isn't calculated, but taken as 0.1 eV. The transitions between bands are smeared by 0.1 eV, and their lifetimes, which would smooth peaks and dips, are left out.", "A reflectance is a flat surface's at normal incidence, and the colour is that of its mirror reflection in daylight. They and ε are means over polarisations. The film is free-standing and has that mean ε, and the sunlight is AM1.5G. The sphere is far smaller than the wavelength, and a value for a range is a mean over photon energy. The dip is the lowest clear local minimum from 390 to 750 nm, and its place is only rough.", "r²SCAN+rVV10 misplaces the f levels of La, so the transitions from or to them are unreliable.", "The lowest plasmon is taken as the first energy at which ε₁ rises through zero with an ε₂ under 2, or under 5 if that zero is sharp. The strongest peak of energy loss can lie far higher. Over 8 eV ε₁ often grazes zero, so the plasmon can be many eV wide, and another zero could have counted. Its energy hasn't been tested against measurement."], "structure": {"cell": {"a": 4.397, "c": 19.94}, "sites": [["La", "2g", 0, 0.5, 0.1217], ["La", "2g", 0, 0.5, 0.617], ["Ni", "1a", 0, 0, 0], ["Ni", "1b", 0.5, 0.5, 0], ["Ni", "1c", 0.5, 0.5, 0.5], ["Sb", "2e", 0, 0, 0.2515], ["Sb", "2f", 0.5, 0.5, 0.2523], ["Sb", "2g", 0, 0.5, 0.4413], ["Sb", "2g", 0, 0.5, 0.9372]], "relaxed_in": "r²SCAN+rVV10", "starting_structure": "a calculated one from the Alexandria database"}, "values": {"unscreened_plasma_energy_of_free_electrons_eV": 3.37, "least_unscreened_plasma_energy_over_polarisations_eV": 0.89, "polarisation_of_plasmon_and_onset": "across c", "lowest_plasmon_eV": 14.46, "interband_onset_eV": null, "reflectance_percent": {"450 nm": 39, "550 nm": 44, "633 nm": 45, "650 nm": 48}, "permittivity_at_633_nm": {"ε1": 0.08, "ε2": 9.0}, "dip_in_reflectance": {"wavelength_nm": 430, "reflectance_percent": 37}, "interband_ε2": {"0.5 eV": 74, "0.75 eV": 42, "1 eV": 26, "1.25 eV": 17, "1.5 eV": 12, "2 eV": 9.0, "3 eV": 10, "5 eV": 9.1}, "colour_CIELAB": {"L*": 72, "a*": -1, "b*": 5, "C*": 5}, "sunlight_absorbed_by_an_opaque_piece_percent": 44, "daylight_through_a_10_nm_film_percent": 41, "width_of_hyperbolic_range_eV": 0.0, "absorption_of_a_small_sphere_in_water_um2_per_um3": {"400 to 700 nm": 20, "700 to 1350 nm": 6.1}, "mean_interband_ε2_from_800_to_2500_nm": 30}, "ground_state": {"method": "r²SCAN+rVV10", "program": "dft", "energy_above_hull_meV_per_atom": 25, "magnetic_order": "none"}, "notes_on_the_results": {"notes": ["The free electrons' plasma energy is 3.37 eV (4.1 across c and 0.9 along c). The plasmon is given for light polarised across c, where the crystal conducts best. That polarisation's ε₁ first rises through zero at 2.64 eV, but with an ε₂ of 9.4 that is too damped to count as a plasmon. The lowest zero that is sharp, or has little loss, is the plasmon at 14.46 eV.", "Up to 8 eV, the mean ε₂ of the transitions between bands has a local peak of 11 at 3.7 eV. For light polarised across c, the ε₂ of the transitions between bands is already over 1 at 0.3 eV, the lowest energy that is looked at, so no onset is given. A clear window, in which it stays under 1 just above the plasmon, is looked for only where the plasmon lies under 5 eV.", "At 633 nm, by axis, ε is −3.7 + 9.1i across c and 7.6 + 8.9i along c. Depending on the polarisation, it reflects 51% across c and 34% along c, a contrast of 17 points.", "The absorption of a small sphere of it in water has no strong, clear peak between 0.5 and 5 eV, but rises to 54 μm² per μm³ by 5 eV. The sphere's plasmon needs ε₁ near −3.5 and a small ε₂.", "From 0.3 eV, the lowest energy that is looked at, to 2.64 eV, ε₁ is negative for one polarisation and positive for another, and that is the widest of several such stretches. But to count as hyperbolic it has to be larger in size than ε₂ in both, and no such range is 0.05 eV wide. Within that stretch it comes nearest at 0.68 eV, where ε is −71 + 67i across c and 18 + 22i along c."]}, "run_times": {"this_property": ["r²SCAN+rVV10 single point with independent-particle optics (15 atoms, 196 k-points, 98-point k-mesh for the optics, 280 bands, k·p interpolation between the k-points): 3.3 min on 16 vCPUs (Intel Xeon)."]}}